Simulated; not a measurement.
{"formula": "Ta3B2", "space_group": "P4/mbm", "property": "Seebeck coefficient against doping and temperature", "of": {"carriers": "electrons"}, "method": {"name": "Boltzmann equation at a constant relaxation time, on HSE06's bands with spin–orbit coupling, as our own script fitted them to its levels and r²SCAN's", "program": "The DFT code and BoltzTraP2 26.3.1", "known_error": "In our tests on five undoped semimetals at 300 K, it had the wrong sign in two, and missed the measured coefficients by 8 to 79 μV/K, while it gave another, Fe₂VAl, a false gap of about 1 eV. In later tests with the DFT code on ScAs and WSi₂, whose bands overlap by over 1 eV, it had the right signs, and missed their small coefficients by up to 7 μV/K. Our only test on a doped crystal whose bands overlap by over 0.1 eV in r²SCAN was Cu₃SbSe₄, which is really a semiconductor, and there it missed measured coefficients by up to 370 μV/K."}, "notes": ["Each mass is that of one parabolic band with as many electrons and the same conductivity or Seebeck coefficient. Those are of the electrons alone, and count the undoped crystal's own among them. The Seebeck mass is null where no such band was found.", "The values without an axis are for grains of all orientations side by side.", "While one sign of carrier conducts, the coefficient depends on how the relaxation time changes with energy, and not on its length. The second set of values has scattering in proportion to the density of states, which in doped crystals missed measurements by more, nearly always falling short, and sometimes had the wrong sign. Among undoped semimetals it had the measured sign in CoSi, NbP, NbAs, TaAs and ScAs, but on r²SCAN's bands not in Fe₂VAl.", "Doping only moves the Fermi level in the static crystal's bands, which is crude at 10²¹ per cm³. Phonon drag and polarons are left out, and whether the crystal can be so doped or so heated isn't calculated."], "caution": "Some of these results are doubtful; see the notes after them.", "structure": {"cell": {"a": 6.183, "c": 3.286}, "sites": [["Ta", "2a", 0, 0, 0], ["Ta", "4h", 0.177, 0.677, 0.5], ["B", "4g", 0.3915, 0.8915, 0]], "relaxed_in": "r²SCAN", "starting_structure": "a calculated one from the Materials Project"}, "values": {"seebeck_coefficient_microvolt_per_K": null}, "ground_state": {"method": "r²SCAN", "program": "dft", "energy_above_hull_meV_per_atom": 0, "magnetic_order": "none"}, "notes_on_the_results": {"notes": ["The interpolation misses further points by about 14 meV, which is more than our check allows. So the figures are only a guide, and aren't counted as this crystal's values.", "The bands are r²SCAN's, corrected by a fit to HSE06's own levels at 53 k-points. Near the edges the fit misses a point that is left out of it by about 3 meV, on average.", "The bands have an overlap of 3.08 eV, against an overlap of 2.65 eV in r²SCAN with spin–orbit coupling. A narrow gap or an overlap can change much with the method, and these results with it. HSE06 was made self-consistent on a thin k-mesh, which can widen a narrow gap by about 0.05 eV.", "Within 0.3 eV of their bottom, the conduction bands have minima at A (one valley). Valleys with a barrier of under 15 meV between them count as one.", "BoltzTraP2 interpolated the bands from 733 k-points that symmetry leaves distinct, and misses further points in and around the overlap by about 14 meV.", "If the real crystal has a gap, even HSE06 may leave it too narrow or closed, since the structure was relaxed without one, which can move the bonds that set it.", "The undoped crystal's own electrons and holes change the coefficient by 10 μV/K or more up to 10²¹ per cm³ at 300 K, up to 10²¹ at 600 K and up to 10²¹ at 900 K, and the second set's often at heavier doping and lower temperature too. Those values, of which some even have their sign reversed, hang on the overlap, and on giving electrons and holes the same relaxation time.", "The undoped values hang on the overlap, and the coefficient above all on the assumption that electrons and holes have the same relaxation time. At 300, 600 and 900 K the two sets disagree even in its sign, so the bands alone don't settle it.", "No doping that was calculated gives the coefficient the carriers' own sign, so they have no power factor."]}, "run_times": {"this_property": ["r²SCAN+SOC single point with band energies, 10 runs (10 atoms, 400 k-points): from 9 s (bands at 33 k-points) to 21 s (bands at 122 k-points) on 16 vCPUs (AMD EPYC), summing to 2.8 min.", "Gaussian-process model of a hybrid's correction to the bands, 4 runs: 1 to 2 s each on 4 vCPUs, summing to 5 s.", "HSE06+SOC single point with band energies, 3 runs (10 atoms, 45 k-points, light settings): from 3.5 min (bands at 13 k-points) to 6.1 min (bands at 18 k-points) on 16 vCPUs (AMD EPYC), summing to 14 min.", "BoltzTraP2, band interpolation and Boltzmann transport (10 atoms, 19 bands, 733 irreducible k-points): 25 s on 4 vCPUs (Intel Xeon).", "BoltzTraP2, band interpolation and search for valleys (10 atoms, 19 bands, 733 irreducible k-points): 17 s on 4 vCPUs (Intel Xeon).", "Together these used 4.4 vCPU-hours."]}}